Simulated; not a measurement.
{"formula": "Rb2TiI4Cl2", "space_group": "C2/m", "property": "relaxed structure and formation energy", "method": {"name": "r²SCAN+rVV10", "program": "dft"}, "notes": ["A learned potential took the relaxation's first steps, and DFT finished it. No distortion of lower symmetry was looked for, except any that an order of spins or orbitals brings, so the crystal may be unstable against one.", "The values with spin–orbit coupling rest on a further run, with no atom moved. All the others leave it out.", "The hull is built from a list of measured and predicted phases of these elements, in the same method. Most of those were relaxed by a learned potential and then loosely by DFT, which in a few left the potential's cell as it was.", "In our tests the cohesive energies of 22 transition metals missed by 0.4 eV per atom on average, and a compound carries its elements' errors in proportion.", "The formation energy is relative to bcc Rb, ω-Ti (lower in r²SCAN+rVV10 than its usual form), solid I₂ and Cl₂ molecules.", "Our list of phases has no other structure of this formula, so none was compared.", "The gap of a halide in r²SCAN+rVV10 is typically 25 to 35% too narrow, by our tests."], "structure": {"cell": {"a": 12.638, "b": 7.92, "c": 6.361, "beta": 98.15}, "sites": [["Rb", "4i", 0.3425, 0, 0.7012], ["Ti", "2a", 0, 0, 0], ["I", "8j", 0.1019, 0.2482, 0.7942], ["Cl", "4i", 0.1412, 0, 0.2736]], "relaxed_in": "r²SCAN+rVV10", "before_relaxation": {"source": "a calculated one from the Alexandria database", "space_group": "C2/m", "cell": {"a": 13.116, "b": 8.104, "c": 6.663, "beta": 97.18}, "sites": [["Rb", "4i", 0.3396, 0, 0.7202], ["Ti", "2a", 0, 0, 0], ["I", "8j", 0.0972, 0.2454, 0.7959], ["Cl", "4i", 0.1371, 0, 0.2551]]}}, "values": {"formation_energy_eV_per_atom": -1.543, "energy_above_hull_meV_per_atom": 26, "cohesive_energy_eV_per_atom": 3.21, "band_gap_eV": 1.15, "gap_is_direct": false, "least_direct_gap_eV": 1.2, "density_g_per_cm3": 4.2, "volume_Å3_per_atom": 35.01, "magnetic_order": "none", "formation_energy_with_spin_orbit_eV_per_atom": -1.535, "band_gap_with_spin_orbit_eV": 1.07, "least_direct_gap_with_spin_orbit_eV": 1.11, "dimensions_of_bonding": 3, "is_polar": false, "nearest_neighbours_Å": {"Ti–Cl": 2.31, "Ti–I": 2.78, "Rb–Cl": 3.45}, "neighbours": {"Rb": "3 Cl (1 at 3.45 and 2 at 3.97 Å) and 8 I at 3.74 to 3.88 Å [1 more Cl at 4.73 Å]", "Ti": "2 Cl at 2.31 Å (180° apart) and 4 I at 2.78 Å [TiCl₂I₄ octahedron]", "I": "1 Ti at 2.78 Å and 4 Rb at 3.74 to 3.88 Å", "Cl": "1 Ti at 2.31 Å and 3 Rb (1 at 3.45 and 2 at 3.97 Å)"}, "lowest_mixture_of_other_formulas": [{"formula": "Rb2TiI6", "space_group": "Fm-3m", "share_of_atoms": 0.667, "formation_energy_eV_per_atom": -1.258, "structure_is_by_analogy": true}, {"formula": "Rb2TiCl6", "space_group": "Fm-3m", "share_of_atoms": 0.333, "formation_energy_eV_per_atom": -2.192, "structure_is_from": "the Materials Project"}], "energy_above_that_mixture_meV_per_atom": 26}, "notes_on_the_results": {"notes": ["No moments survive from a start with parallel spins.", "The band gap is indirect, from a point near k = (0.1, 0, −0.41) to the zone-boundary point k = (1, 0, −0.5). The least direct gap lies at a point near k = (0.1, 0, −0.41). Here k is in the reciprocal axes of the conventional cell."], "on_the_method": {"known_error": "On compounds with a large volume per atom in our tests, it missed measured formation enthalpies by 0.06 eV per atom and volumes by 1.7% on average. Its competing phases and elements may have used any of our builds. Put on one zero, their energies agreed within 0.13 meV per atom in nine of ten, but about one magnetic run in fifty ended in another state."}}, "run_times": {"relaxation_and_ground_state": ["The learned potential PET-MAD, first guess at the structure, which DFT may not use (9 atoms): 20 s on 4 vCPUs (Intel Xeon).", "r²SCAN+rVV10 single point, 2 runs (9 atoms): 9 s (24 k-points) and 23 s (30 k-points, spin-polarised) on 4 vCPUs (Intel Xeon).", "r²SCAN+rVV10 relaxation, 2 runs (9 atoms): 9 s (30 k-points, 7 steps) and 10 s (126 k-points, 3 steps) on 16 vCPUs (Intel Xeon).", "r²SCAN+rVV10 single point with band energies, 2 runs (9 atoms, 30 k-points): 7 s (bands at 60 k-points) and 8 s (bands at 78 k-points) on 16 vCPUs (Intel Xeon).", "r²SCAN+rVV10 single point with band energies (9 atoms, 30 k-points, bands at 40 k-points): 22 s on 4 vCPUs (Intel Xeon).", "r²SCAN+rVV10+SOC single point with band energies (9 atoms, 24 k-points, bands at 12 k-points): 9 s on 16 vCPUs (Intel Xeon).", "Together these used 16 vCPU-minutes."]}}